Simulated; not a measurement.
{"formula": "Ca2CrNbO6", "space_group": "P2_1/c", "property": "phonon spectrum", "method": {"name": "harmonic phonons by finite displacements in r²SCAN+U", "program": "The DFT code for the forces and phonopy 4.13 for the interpolation, with our own scripts for the force constants and sums", "known_error": "In our tests of r²SCAN on magnetic insulators, mostly with a U, the highest optical frequency at Γ, without any longitudinal shift, was typically 1% from the measured one and at worst 35% (17 crystals), and the entropy, which lacks the spins' part, up to 22% too low (4)."}, "notes": ["The force constants are from frozen waves at 8 distinct wavevectors, on a superlattice that is at least 10 Å across.", "The LO–TO splitting is from Born charges and ε∞ found by perturbation theory with PBEsol+U, on the crystal as relaxed in PBEsol+U, with a U of 2.8 eV on Cr, so the longitudinal modes and the highest frequency are less sure than the rest.", "The sums over the modes are given whether or not the crystal survives to each temperature, and leave out anharmonicity, thermal expansion and the spins' part.", "An instability between the calculated wavevectors could be missed, as could a weak one to a uniform strain.", "The Debye temperature is that of a Debye spectrum with the same mean frequency, and can lie far from the usual one, which rests on the sound waves.", "The dispersion's lines are in the reciprocal axes of the conventional cell, and run from Γ up to the wave that doubles the primitive cell. A point with * is interpolated, which is least sure for the lowest branches, and can make a real mode imaginary. At ζ = 0 the longitudinal modes have their shift for that direction.", "Wavevectors q are in the reciprocal axes of the conventional cell.", "The remaining notes are on the crystal's structure and ground state.", "In our tests on oxides, the gap in r²SCAN with a U missed measured ones by 0.5 eV on average, and was about as often too wide as too narrow.", "r²SCAN+U can choose the wrong magnetic order, or give one to a crystal that really has none."], "structure": {"cell": {"a": 5.403, "b": 5.518, "c": 9.39, "beta": 124.93}, "sites": [["Ca", "4e", 0.2382, 0.0462, 0.7486], ["Cr", "2a", 0, 0, 0], ["Nb", "2d", 0.5, 0, 0.5], ["O", "4e", 0.1634, 0.2069, 0.4573], ["O", "4e", 0.2494, 0.7084, 0.4551], ["O", "4e", 0.3339, 0.0234, 0.25]], "relaxed_in": "r²SCAN+U (U = 1 eV on Cr)", "starting_structure": "a calculated one from the Open Quantum Materials Database"}, "values": {"has_imaginary_modes": false, "highest_frequency_cm-1": 805, "optical_frequencies_at_gamma_cm-1": [118, 132, 152, 154, 166, 171, 184, 186, 195, 195, 199, 199, 202, 213, 221, 221, 243, 255, 259, 279, 281, 285, 292, 295, 315, 319, 324, 331, 332, 335, 343, 349, 353, 374, 380, 383, 383, 390, 447, 448, 449, 450, 455, 481, 508, 528, 542, 546, 551, 557, 562, 598, 601, 608, 747, 788, 805], "frequencies_at_zone_boundary_cm-1": {"q = (0, 0, 1/2)": [88, 88, 95, 95, 149, 149, 165, 165, 169, 169, 185, 185, 195, 195, 205, 205, 232, 232, 237, 237, 248, 248, 280, 280, 289, 289, 304, 304, 328, 328, 333, 333, 346, 346, 359, 359, 372, 372, 382, 382, 443, 443, 452, 452, 467, 467, 488, 488, 535, 535, 555, 555, 584, 584, 602, 602, 760, 760, 798, 798], "q = (1/2, 1/2, 1/2)": [100, 100, 115, 115, 143, 143, 159, 159, 168, 168, 176, 176, 197, 197, 202, 202, 209, 209, 255, 255, 261, 261, 274, 274, 284, 284, 297, 297, 327, 327, 334, 334, 347, 347, 370, 370, 383, 383, 388, 388, 443, 443, 446, 446, 485, 485, 505, 505, 537, 537, 545, 545, 555, 555, 607, 607, 742, 742, 790, 790], "q = (1/2, 0, 0)": [100, 112, 121, 134, 135, 147, 147, 151, 152, 169, 176, 198, 202, 206, 218, 226, 232, 236, 244, 247, 251, 259, 265, 269, 271, 292, 299, 302, 310, 330, 340, 348, 354, 360, 371, 376, 377, 386, 392, 407, 408, 413, 431, 433, 484, 489, 506, 509, 560, 560, 575, 575, 578, 581, 589, 597, 767, 770, 797, 798], "q = (0, 1/2, 1/2)": [111, 111, 124, 124, 132, 132, 148, 148, 157, 157, 196, 196, 214, 214, 230, 230, 231, 231, 251, 251, 257, 257, 287, 287, 289, 289, 308, 308, 310, 310, 339, 339, 351, 351, 363, 363, 379, 379, 402, 402, 419, 419, 440, 440, 473, 473, 495, 495, 569, 569, 574, 574, 585, 585, 591, 591, 769, 769, 797, 797], "q = (1/2, 0, 1/2)": [115, 115, 118, 118, 142, 142, 149, 149, 165, 165, 180, 180, 208, 208, 220, 220, 225, 225, 238, 238, 246, 246, 270, 270, 279, 279, 313, 313, 320, 320, 330, 330, 358, 358, 373, 373, 383, 383, 405, 405, 414, 414, 429, 429, 496, 496, 504, 504, 550, 550, 561, 561, 582, 582, 595, 595, 760, 760, 796, 796], "q = (0, 1/2, 0)": [117, 117, 124, 124, 135, 135, 154, 154, 171, 171, 182, 182, 190, 190, 219, 219, 227, 227, 244, 244, 259, 259, 289, 289, 297, 297, 299, 299, 322, 322, 344, 344, 352, 352, 359, 359, 370, 370, 404, 404, 427, 427, 435, 435, 481, 481, 496, 496, 550, 550, 571, 571, 586, 586, 592, 592, 761, 761, 795, 795], "q = (1/2, 1/2, 0)": [121, 121, 127, 127, 139, 139, 148, 148, 156, 156, 171, 171, 208, 208, 212, 212, 236, 236, 241, 241, 248, 248, 256, 256, 297, 297, 313, 313, 317, 317, 335, 335, 362, 362, 377, 377, 400, 400, 404, 404, 415, 415, 418, 418, 498, 498, 506, 506, 539, 539, 542, 542, 586, 586, 598, 598, 753, 753, 789, 789]}, "dispersion_cm-1": {"(ζ, 0, 0)": {"ζ = 0": [0, 0, 0, 118, 133, 152, 154, 167, 171, 184, 186, 195, 199, 199, 201, 203, 221, 221, 221, 243, 255, 259, 279, 285, 285, 292, 307, 319, 324, 326, 331, 335, 343, 349, 353, 358, 374, 380, 383, 385, 447, 448, 449, 450, 455, 473, 481, 508, 528, 542, 546, 551, 557, 598, 601, 608, 741, 747, 788, 805], "ζ = 1/4*": [85, 87, 118, 128, 142, 143, 154, 157, 176, 180, 182, 184, 189, 198, 205, 212, 212, 224, 233, 236, 246, 267, 268, 273, 285, 296, 310, 316, 326, 327, 335, 339, 348, 359, 360, 367, 373, 379, 388, 390, 421, 433, 434, 446, 471, 492, 496, 506, 537, 550, 557, 561, 571, 594, 596, 604, 753, 760, 791, 804], "ζ = 1/2": [100, 112, 121, 134, 135, 147, 147, 151, 152, 169, 176, 198, 202, 206, 218, 226, 232, 236, 244, 247, 251, 259, 265, 269, 271, 292, 299, 302, 310, 330, 340, 348, 354, 360, 371, 376, 377, 386, 392, 407, 408, 413, 431, 433, 484, 489, 506, 509, 560, 560, 575, 575, 578, 581, 589, 597, 767, 770, 797, 798]}, "(0, ζ, 0)": {"ζ = 0": [0, 0, 0, 118, 132, 153, 154, 166, 171, 184, 187, 195, 195, 199, 199, 203, 213, 221, 234, 243, 255, 261, 280, 281, 285, 295, 298, 315, 324, 325, 331, 332, 339, 349, 353, 374, 374, 383, 383, 391, 437, 447, 449, 450, 455, 462, 481, 508, 528, 546, 551, 557, 562, 598, 601, 608, 739, 747, 788, 805], "ζ = 1/4*": [71, 71, 113, 129, 129, 148, 160, 165, 166, 178, 178, 183, 189, 203, 205, 212, 214, 222, 237, 249, 250, 260, 276, 283, 295, 302, 307, 313, 315, 331, 339, 344, 345, 348, 350, 357, 368, 387, 390, 409, 422, 429, 448, 449, 462, 467, 494, 507, 546, 552, 554, 556, 567, 594, 599, 606, 749, 752, 790, 805], "ζ = 1/2": [117, 117, 124, 124, 135, 135, 154, 154, 171, 171, 182, 182, 190, 190, 219, 219, 227, 227, 244, 244, 259, 259, 289, 289, 297, 297, 299, 299, 322, 322, 344, 344, 352, 352, 359, 359, 370, 370, 404, 404, 427, 427, 435, 435, 481, 481, 496, 496, 550, 550, 571, 571, 586, 586, 592, 592, 761, 761, 795, 795]}, "(0, 0, ζ)": {"ζ = 0": [0, 0, 0, 118, 133, 152, 154, 171, 175, 184, 186, 195, 199, 199, 203, 207, 215, 221, 221, 243, 255, 259, 279, 285, 287, 292, 295, 319, 324, 331, 332, 335, 343, 349, 353, 358, 374, 380, 383, 390, 447, 448, 449, 449, 455, 455, 481, 508, 528, 542, 546, 551, 561, 598, 601, 608, 745, 747, 788, 805], "ζ = 1/4*": [47, 51, 90, 112, 124, 151, 151, 166, 172, 180, 191, 195, 198, 203, 207, 210, 219, 220, 229, 238, 248, 261, 273, 282, 286, 290, 294, 324, 326, 330, 332, 334, 338, 351, 354, 361, 374, 379, 381, 382, 444, 447, 451, 453, 456, 467, 477, 505, 530, 540, 552, 558, 560, 599, 599, 605, 752, 754, 791, 804], "ζ = 1/2": [88, 88, 95, 95, 149, 149, 165, 165, 169, 169, 185, 185, 195, 195, 205, 205, 232, 232, 237, 237, 248, 248, 280, 280, 289, 289, 304, 304, 328, 328, 333, 333, 346, 346, 359, 359, 372, 372, 382, 382, 443, 443, 452, 452, 467, 467, 488, 488, 535, 535, 555, 555, 584, 584, 602, 602, 760, 760, 798, 798]}}, "density_of_states": {"bin_width_cm-1": 50, "percent_of_modes": [0, 1, 9, 11, 12, 10, 11, 11, 8, 5, 5, 9, 1, 0, 0, 6, 1]}, "mean_frequency_cm-1": 357, "mean_frequency_by_element_cm-1": {"Ca": 208, "Cr": 319, "Nb": 261, "O": 429}, "debye_temperature_of_the_mean_frequency_K": 684, "widest_gap_cm-1": 130, "branch_groups": [{"branches": 48, "range_cm-1": [0, 510], "kinetic_energy_percent": {"O": 51, "Ca": 25, "Cr": 12, "Nb": 12}}, {"branches": 8, "range_cm-1": [528, 609], "kinetic_energy_percent": {"O": 97}}, {"branches": 2, "range_cm-1": [739, 770], "kinetic_energy_percent": {"O": 91}}, {"branches": 2, "range_cm-1": [788, 805], "kinetic_energy_percent": {"O": 98}}], "zero_point_energy_meV_per_atom": 66.4, "vibrational_free_energy_meV_per_atom": {"50 K": 66, "100 K": 65, "200 K": 58, "298 K": 43, "600 K": -39, "1000 K": -204}, "vibrational_entropy_J_per_K_mol_atoms": {"50 K": 0.6, "100 K": 3.5, "200 K": 11.1, "298 K": 18.0, "600 K": 33.1, "1000 K": 45.3}, "isochoric_heat_capacity_J_per_K_mol_atoms": {"50 K": 1.8, "100 K": 7.1, "200 K": 15.2, "298 K": 19.2, "600 K": 23.2, "1000 K": 24.3}, "isochoric_specific_heat_at_298_K_J_per_g_K": 0.599, "mean_on_site_force_constant_N_per_m": {"Ca": 119, "Cr": 351, "Nb": 481, "O": 203}, "rms_displacement_along_one_axis_at_298_K_Å": {"Ca": 0.081, "Cr": 0.053, "Nb": 0.053, "O": 0.076}, "rms_displacement_along_one_axis_at_0_K_Å": {"Ca": 0.048, "Cr": 0.035, "Nb": 0.031, "O": 0.055}, "rms_displacement_by_axis_at_298_K_Å": {"Ca": {"a": 0.08, "b": 0.08, "c": 0.082}, "Cr": {"a": 0.053, "b": 0.053, "c": 0.053}, "Nb": {"a": 0.054, "b": 0.053, "c": 0.053}, "O": {"a": 0.075, "b": 0.076, "c": 0.076}}}, "ground_state": {"method": "r²SCAN+U", "program": "dft", "energy_above_hull_meV_per_atom": 0, "magnetic_order": "antiferromagnetic"}, "notes_on_the_results": {"notes": ["The optical frequencies at Γ are without the shift of the longitudinal modes, which takes none above the highest.", "The zone's boundary is listed only where a wave doubles the cell. The softest mode there has 35% of its kinetic energy on Nb, 26% on O, 26% on Ca and 13% on Cr, and moves the atoms mostly along a.", "The forces are those of its calculated antiferromagnetic order at 0 K."]}, "run_times": {"this_property": ["r²SCAN+U single point, 145 runs (spin-polarised): from 22 s (20 atoms, 128 k-points) to 2.9 min (40 atoms, 64 k-points) on 16 vCPUs (AMD EPYC), summing to 2.7 h.", "PBEsol+U single point (20 atoms, 36 k-points, spin-polarised): 15 s on 4 vCPUs (AMD EPYC).", "PBEsol+U single point (20 atoms, 200 k-points, spin-polarised): 32 s on 16 vCPUs (AMD EPYC).", "PBEsol+U relaxation (20 atoms, 36 k-points, spin-polarised, 5 steps): 10 s on 16 vCPUs (AMD EPYC).", "PBEsol+U single point with band energies, 3 runs (20 atoms, 200 k-points, spin-polarised): from 16 s (bands at 15 k-points) to 32 s (bands at 153 k-points) on 16 vCPUs (AMD EPYC), summing to 77 s.", "PBEsol+U DFPT permittivity and Born charges with their ground state (20 atoms, 72 k-points, 288-point k-mesh for the field's response in a reduced basis, spin-polarised): 7.0 min on 16 vCPUs (AMD EPYC).", "phonopy, phonon spectrum and thermal properties from given force constants (20 atoms): 6 s on 4 vCPUs (AMD EPYC).", "phonopy, phonon density of states from given force constants (20 atoms): 3 s on 4 vCPUs (AMD EPYC).", "phonopy, phonon dispersion from given force constants (20 atoms): 1 s on 4 vCPUs (AMD EPYC).", "Together these used 46 vCPU-hours."]}}